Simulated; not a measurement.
{"formula": "PbHgMnO4", "space_group": "Imma", "property": "magnetic ground state among collinear orders", "method": {"name": "r²SCAN+U (U = 1.7 eV on Mn)", "program": "dft", "known_error": "On oxides and halides with a U in our tests, it told rightly whether a magnet has a net moment or is an antiferromagnet in 158 of 184, missed measured ordered moments by 0.3 μB on average, and gave an order to 10 of 11 that really have none. Its competing phases and elements may have used any of our builds. Put on one zero, their energies agreed within 0.13 meV per atom in nine of ten, but about one magnetic run in fifty ended in another state."}, "notes": ["The moments are spins alone, and a site's is that within a sphere whose radius is about 0.4 of its atom's shortest bond.", "The values with spin–orbit coupling rest on a further run, with no atom moved and the spins started along c. All the others leave it out."], "caution": "Some of these results are doubtful; see the notes after them.", "values": {"magnetic_order": "antiferromagnetic", "kind_of_order_is_decided_in_this_method": true, "net_moment_μB_per_formula_unit": 0.0, "site_moments_μB": {"Mn": [4.04, -4.04]}, "with_spin_orbit": {"sizes_of_spin_moments_μB": {"Mn": 4.05}}, "without_it_on_the_same_k_points": {"sizes_of_spin_moments_μB": {"Mn": 4.05}}, "list_of_orders": [{"order": "the ground state's order (spins opposed in none of the Mn–Mn pairs at 3.18 Å, all at 5.78 Å and none at 6.70 Å)", "energy_meV_per_magnetic_atom": -17.5}, {"order": "spins opposed in none of the Mn–Mn pairs at 3.18 Å, half at 5.78 Å and all at 6.70 Å", "energy_meV_per_magnetic_atom": -9.9}, {"order": "parallel spins", "energy_meV_per_magnetic_atom": 0}, {"order": "spins opposed in half of the Mn–Mn pairs at 3.18 Å, half at 5.78 Å and none at 6.70 Å", "energy_meV_per_magnetic_atom": 24}, {"order": "spins opposed in all of the Mn–Mn pairs at 3.18 Å, none at 5.78 Å and none at 6.70 Å", "energy_meV_per_magnetic_atom": 33}]}, "structure": {"cell": {"a": 6.362, "b": 6.704, "c": 9.399}, "sites": [["Pb", "4a", 0, 0, 0], ["Hg", "4e", 0, 0.25, 0.6501], ["Mn", "4c", 0.25, 0.25, 0.25], ["O", "8h", 0, 0.0431, 0.2331], ["O", "8i", 0.2279, 0.25, 0.0105]], "relaxed_in": "r²SCAN+U (U = 1.7 eV on Mn)", "starting_structure": "a calculated one from the Alexandria database"}, "ground_state": {"method": "r²SCAN+U", "program": "dft", "energy_above_hull_meV_per_atom": 169}, "notes_on_the_results": {"notes": ["By their coarse meshes of k-points, the list's energies can be several meV off.", "Spins are parallel out to 3.18 Å, and opposed in all of the Mn–Mn pairs at 5.77 Å and in none at 6.36 Å. The spins form alternating (001) layers, 4.7 Å apart.", "This is the lowest state found from eight collinear starts. The list's distances and energies, per Mn, are from rougher runs with fewer k-points, on the structure relaxed from parallel spins. With the two compared states relaxed and with the full k-points, this state lies 18.0 meV per Mn below parallel spins. The list leaves out further states, from +26 up.", "The electrons with a U may settle in several states, and this is the lowest that a search found in this cell.", "The crystal comes out as a metal with its U, which suits insulators: a U favours moments, and an order of charges or orbitals that would open a gap can be missed."]}}